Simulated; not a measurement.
{"formula": "La2BiN", "space_group": "P4/nmm", "property": "electron–phonon coupling and superconductivity", "method": {"name": "An attempt at harmonic phonons and their coupling to the electrons by linear response in r²SCAN, without spin–orbit coupling", "program": "dft", "known_error": "In our tests, several metals that have been made had an imaginary phonon in PBEsol, and of the 48 that didn't, three had one in r²SCAN."}, "notes": ["The second relaxation and the linear response have no dispersion forces."], "caution": "The crystal's structure or ground state is in some doubt; see the notes after the results.", "structure": {"origin_choice": 2, "cell": {"a": 4.81, "c": 9.498}, "sites": [["La", "2a", 0.75, 0.25, 0], ["La", "2c", 0.25, 0.25, 0.3269], ["Bi", "2c", 0.25, 0.25, 0.6995], ["N", "2c", 0.25, 0.25, 0.0884]], "relaxed_in": "r²SCAN+rVV10", "starting_structure": "a calculated one from the Materials Project"}, "values": {"electron_phonon_coupling_lambda": null, "superconducting_temperature_K": null}, "ground_state": {"method": "r²SCAN+rVV10", "program": "dft", "energy_above_hull_meV_per_atom": 0, "magnetic_order": "none"}, "notes_on_the_results": {"notes": ["No value is given. In r²SCAN it has an imaginary harmonic phonon, of 4.0i meV at q = (0, 0, 0.5) in the reciprocal axes of the cell that is given. The crystal may distort, or be held by its atoms' own motion, or the functional may be wrong. A mode this small can also come from too few k-points. Over the two modes of that frequency, N has 62% of the atoms' mean square displacement, Bi 20% and La 18%. That displacement is 100% in the plane of a and b. Of the mean square motion between N and its nearest neighbours (La), nearly all is across the bonds. There were 3 runs, in which the phonons' mesh, the k-points and the Fermi surface's mesh stood for supercells of the following widths. At 14, 27 and 82 Å, some phonons came out imaginary between the calculated wavevectors. At 17, 35 and 104 Å, the same happened. At 19, 39 and 97 Å, a calculated phonon was imaginary, at 4.0i meV. For the linear response, the crystal was first relaxed again in r²SCAN, where its volume is 1.6% larger. Spin–orbit coupling is left out, which may matter with Bi.", "The remaining notes are on the crystal's structure and ground state.", "The ground state's bands, in r²SCAN+rVV10, touch or overlap only slightly, and that functional can close a real gap.", "Spin–orbit coupling takes the ground state's density of states at the Fermi level from 0.06 to 0.10 per eV per atom."]}, "run_times": {"this_property": ["r²SCAN single point, 2 runs (8 atoms): 8 s (75 k-points) and 15 s (384 k-points) on 4 vCPUs (Intel Xeon).", "r²SCAN relaxation (8 atoms, 192 k-points, 5 steps): 25 s on 4 vCPUs (Intel Xeon).", "r²SCAN DFPT electron–phonon coupling with its ground state, Boltzmann resistivity and Eliashberg equations, completed despite an imaginary phonon (8 atoms, 64 k-points, 8-point q-mesh, 1,728-point fine k- and q-mesh): 1.7 h on 32 vCPUs (Intel Xeon).", "r²SCAN DFPT electron–phonon coupling with its ground state, Boltzmann resistivity and Eliashberg equations, completed despite an imaginary phonon (8 atoms, 144 k-points, 18-point q-mesh, 3,888-point fine k- and q-mesh): 89 min on 60 vCPUs (Intel Xeon).", "r²SCAN DFPT electron–phonon coupling with its ground state, Boltzmann resistivity and Eliashberg equations, stopped early after an imaginary phonon (8 atoms, 256 k-points, 32-point q-mesh): 3.9 min on 60 vCPUs (Intel Xeon).", "Together these used 149 vCPU-hours."]}}